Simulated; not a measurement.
{"formula": "Sc2MgPt2", "space_group": "P4/mbm", "property": "relaxed structure and formation energy", "method": {"name": "r²SCAN", "program": "our DFT code", "known_error": "On alloys and other crystals with few anions or none in our tests, it missed measured formation enthalpies by 0.05 eV per atom and volumes by 1.5% on average. Its competing phases and elements may have used any of our builds. Put on one zero, their energies agreed within 0.13 meV per atom in nine of ten, but about one magnetic run in fifty ended in another state."}, "notes": ["A learned potential took the relaxation's first steps, and DFT finished it. No distortion of lower symmetry was looked for, except any that an order of spins or orbitals brings, so the crystal may be unstable against one.", "The values with spin–orbit coupling rest on a further run, with no atom moved. All the others leave it out. In our tests on six compounds, our DFT code and VASP differed by 0.01 eV per atom on average in the coupling's effect on the formation energy.", "The hull is built from a list of measured and predicted phases of these elements, in the same method. Most of those were relaxed by a learned potential and then loosely by DFT, which in a few left the potential's cell as it was.", "In our tests the cohesive energies of 22 transition metals missed by 0.4 eV per atom on average, and a compound carries its elements' errors in proportion.", "The states at the Fermi level are averaged over about 0.1 eV.", "The formation energy is relative to hcp Sc (ferromagnetic in r²SCAN, unlike the real metal; the moments lower that metal by about 40 meV per Sc atom), hcp Mg and fcc Pt.", "Our list of phases has no other structure of this formula, so none was compared."], "structure": {"cell": {"a": 7.432, "c": 3.447}, "sites": [["Sc", "4g", 0.1586, 0.6586, 0], ["Mg", "2b", 0, 0, 0.5], ["Pt", "4h", 0.3602, 0.8602, 0.5]], "relaxed_in": "r²SCAN", "before_relaxation": {"source": "a calculated one from the Open Quantum Materials Database", "space_group": "P4/mbm", "cell": {"a": 7.423, "c": 3.474}, "sites": [["Sc", "4g", 0.1585, 0.6585, 0], ["Mg", "2b", 0, 0, 0.5], ["Pt", "4h", 0.3601, 0.8601, 0.5]]}}, "values": {"formation_energy_eV_per_atom": -1.08, "energy_above_hull_meV_per_atom": 19, "cohesive_energy_eV_per_atom": 5.31, "band_gap_eV": 0.0, "states_at_fermi_level_per_eV_per_atom": 0.78, "unenhanced_sommerfeld_coefficient_mJ_per_K2_per_mol_of_atoms": 1.84, "density_g_per_cm3": 8.8, "volume_Å3_per_atom": 19.04, "magnetic_order": "none", "formation_energy_with_spin_orbit_eV_per_atom": -1.061, "band_gap_with_spin_orbit_eV": 0.0, "states_at_fermi_level_with_spin_orbit_per_eV_per_atom": 0.72, "dimensions_of_bonding": 3, "is_polar": false, "nearest_neighbours_Å": {"Sc–Pt": 2.73, "Mg–Pt": 2.87}, "neighbours": {"Sc": "6 Pt (2 at 2.73 and 4 at 2.81 Å), 4 Mg at 3.29 Å and 3 Sc (1 at 3.33 and 2 at 3.45 Å)", "Mg": "4 Pt at 2.87 Å, 8 Sc at 3.29 Å and 2 Mg at 3.45 Å", "Pt": "6 Sc (2 at 2.73 and 4 at 2.81 Å), 2 Mg at 2.87 Å and 1 Pt at 2.94 Å"}, "lowest_mixture_of_other_formulas": [{"formula": "Sc3Mg2Pt3", "space_group": "P6_3/mcm", "share_of_atoms": 0.8, "formation_energy_eV_per_atom": -1.045, "structure_is_from": "Alexandria"}, {"formula": "ScPt", "space_group": "Cmcm", "share_of_atoms": 0.2, "formation_energy_eV_per_atom": -1.32, "structure_is_from": "OQMD"}], "energy_above_that_mixture_meV_per_atom": 19}, "notes_on_the_results": {"notes": ["The ScPt in the mixture lies 15 meV per atom below a measured form, which is in space group Pm-3m (COD 1523662).", "No lower state came from starting with parallel or opposed spins."]}, "run_times": {"relaxation_and_ground_state": ["The learned potential PET-MAD, first guess at the structure, which DFT may not use (10 atoms): 18 s on 4 vCPUs (AMD EPYC).", "Our DFT code, r²SCAN single point, 9 runs (10 atoms): from 10 s (160 k-points, light settings) to 28 s (160 k-points, spin-polarised, light settings) on 4 vCPUs (AMD EPYC), summing to 2.4 min.", "Our DFT code, r²SCAN single point, 3 runs (20 atoms, 96 k-points, spin-polarised, light settings): 12 to 21 s each on 16 vCPUs (AMD EPYC), summing to 48 s.", "Our DFT code, r²SCAN relaxation (10 atoms, 192 k-points, 6 steps): 23 s on 4 vCPUs (AMD EPYC).", "Our DFT code, r²SCAN relaxation (10 atoms, 450 k-points, 5 steps): 12 s on 16 vCPUs (AMD EPYC).", "Our DFT code, r²SCAN single point with band energies (10 atoms, 224 k-points, bands at 138 k-points): 10 s on 16 vCPUs (AMD EPYC).", "Our DFT code, r²SCAN single point with density of states (10 atoms, 108 k-points, 864-point k-mesh for the density of states): 20 s on 4 vCPUs (AMD EPYC).", "Our DFT code, r²SCAN+SOC single point with density of states (10 atoms, 108 k-points, 864-point k-mesh for the density of states): 22 s on 16 vCPUs (AMD EPYC).", "Together these used 38 vCPU-minutes."]}}